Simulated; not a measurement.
{"formula": "LuN", "space_group": "Fm-3m", "property": "relaxed structure and ground state", "method": {"name": "r²SCAN0", "program": "dft", "in_general": "The crystal is relaxed with density functional theory in a plane-wave PAW code, using r²SCAN0, a hybrid of r²SCAN with a quarter of exact exchange, with spin. DFT starts from a learned potential's guess (PET-MAD or PET-OMat) where that lies near the starting structure, and from the starting structure too where the guess goes far. A few collinear magnetic orders are tried wherever a moment survives, and the relaxation keeps the starting symmetry unless such an order lowers it. All this is at 0 K, for perfectly ordered crystals, without zero-point energy, spin–orbit coupling, a Hubbard U or long-range dispersion forces. Here r²SCAN relaxes each crystal first and searches its magnetic orders. r²SCAN0 then relaxes it again on a coarser k-mesh, and its energy is corrected to the usual mesh by the change that r²SCAN shows between the two. In HSE06, where we tested it, that leaves an error of about 2 meV per atom in an insulator, and up to 20 in a metal. Where both functionals give a crystal no moments and a gap of over 0.15 eV, and r²SCAN shows that the coarser mesh displaces its structure, that is corrected in the same way."}, "structure": {"cell": {"a": 4.746}, "sites": [["Lu", "4a", 0, 0, 0], ["N", "4b", 0.5, 0.5, 0.5]], "relaxed_in": "r²SCAN0", "starting_structure": "a measured one from the Crystallography Open Database", "before_relaxation": {"space_group": "Fm-3m", "cell": {"a": 4.766}, "sites": [["Lu", "4a", 0, 0, 0], ["N", "4b", 0.5, 0.5, 0.5]]}}, "values": {"volume_Å3_per_atom": 13.36, "density_g_per_cm3": 11.74, "formation_energy_eV_per_atom": -2.076, "band_gap_eV": 1.8, "least_direct_gap_eV": 2.56, "magnetic_order": "none"}, "measured": ["Measured at an unlisted temperature: a = 4.766 Å (Wyckoff, Crystal Structures, volume 1, 1963; COD 9008670). The relaxed volume is 1.2% smaller."], "notes_on_the_results": {"notes": ["Relaxed LuN: space group Fm-3m, 2 atoms in the primitive cell, 13.36 Å³ per atom, 11.74 g/cm³", "Neighbours: Lu has 6 N at 2.37 Å and 12 Lu at 3.36 Å [LuN₆ octahedron]. N has 6 Lu at 2.37 Å.", "Formation energy: −2.076 eV per atom, from hcp Lu (space group P6_3/mmc, ferromagnetic in the lowest state that our search found in r²SCAN0, unlike the real metal) and N₂ molecules.", "Magnetism: no moments.", "r²SCAN had relaxed the crystal to 13.29 Å³ per atom.", "Band gap (r²SCAN0): 1.80 eV, indirect, from Γ to X. The least direct gap is 2.56 eV, at X. On this structure r²SCAN's gap is 0.22 eV, and its least direct gap is 0.91 eV."]}, "run_times": {"this_calculation": ["r²SCAN single point, 7 runs (2 atoms): from 3 s (7×7×7 k-mesh) to 5 s (12×12×12 k-mesh) on 4 vCPUs (Intel Xeon), summing to 32 s.", "r²SCAN relaxation (2 atoms, 9×9×9 k-mesh, 4 steps): 4 s on 4 vCPUs (Intel Xeon).", "r²SCAN0 relaxation (2 atoms, 7×7×7 k-mesh, 5 steps): 6 s on 16 vCPUs (AMD EPYC).", "r²SCAN single point with band energies, 2 runs (2 atoms, 9×9×9 k-mesh): 3 s (bands at 5 k-points) and 4 s (bands at 145 k-points) on 4 vCPUs (Intel Xeon).", "r²SCAN0 single point (2 atoms, 8×8×8 k-mesh): 4 s on 16 vCPUs (AMD EPYC).", "Together these used 5.5 vCPU-minutes."]}}